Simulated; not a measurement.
{"formula": "Ca2Ni5Zn5", "space_group": "Pmmm", "property": "optical response and colour of a metal", "method": {"name": "r²SCAN", "program": "dft", "known_error": "In our tests on 21 metals, its reflectance near 633 nm missed the measured one by 4 percentage points in the median, but by 19 to 28 in copper, TiN and AuAl₂, and in an earlier test by 38 in VN."}, "notes": ["The spectrum is that of independent particles, without local fields or spin–orbit coupling. The free electrons' damping isn't calculated, but taken as 0.1 eV. The transitions between bands are smeared by 0.1 eV, and their lifetimes, which would smooth peaks and dips, are left out.", "A reflectance is a flat surface's at normal incidence, and the colour is that of its mirror reflection in daylight. They and ε are means over polarisations. The film is free-standing and has that mean ε, and the sunlight is AM1.5G. The sphere is far smaller than the wavelength, and a value for a range is a mean over photon energy. The dip is the lowest clear local minimum from 390 to 750 nm, and its place is only rough.", "The lowest plasmon is taken as the first energy at which ε₁ rises through zero with an ε₂ under 2, or under 5 if that zero is sharp. The strongest peak of energy loss can lie far higher."], "structure": {"cell": {"a": 3.914, "b": 5.136, "c": 8.893}, "sites": [["Ca", "1a", 0, 0, 0], ["Ca", "1g", 0, 0.5, 0.5], ["Ni", "1d", 0.5, 0, 0.5], ["Ni", "4v", 0.5, 0.2478, 0.2525], ["Zn", "1f", 0.5, 0.5, 0], ["Zn", "2q", 0, 0, 0.3329], ["Zn", "2r", 0, 0.5, 0.1792]], "relaxed_in": "r²SCAN", "starting_structure": "a calculated one from the Alexandria database"}, "values": {"unscreened_plasma_energy_of_free_electrons_eV": 4.66, "least_unscreened_plasma_energy_over_polarisations_eV": 3.23, "polarisation_of_plasmon_and_onset": "along a", "lowest_plasmon_eV": 6.91, "interband_onset_eV": null, "reflectance_percent": {"450 nm": 46, "550 nm": 57, "633 nm": 63, "650 nm": 64}, "permittivity_at_633_nm": {"ε1": -8.8, "ε2": 13}, "dip_in_reflectance": {"wavelength_nm": 450, "reflectance_percent": 46}, "interband_ε2": {"0.5 eV": 54, "0.75 eV": 45, "1 eV": 40, "1.25 eV": 29, "1.5 eV": 20, "2 eV": 12, "3 eV": 11, "5 eV": 4.5}, "plasmonic_quality_−ε1/ε2_at_633_nm": 0.7, "colour_CIELAB": {"L*": 80, "a*": 1, "b*": 10, "C*": 10}, "sunlight_absorbed_by_an_opaque_piece_percent": 35, "daylight_through_a_10_nm_film_percent": 37, "width_of_hyperbolic_range_eV": 0.0, "absorption_of_a_small_sphere_in_water_um2_per_um3": {"400 to 700 nm": 22, "700 to 1350 nm": 4.5}, "mean_interband_ε2_from_800_to_2500_nm": 37}, "ground_state": {"method": "r²SCAN", "program": "dft", "energy_above_hull_meV_per_atom": 18, "magnetic_order": "none"}, "notes_on_the_results": {"notes": ["The free electrons' plasma energy is 4.66 eV (6.6 along a, 3.2 along b and 3.3 along c). The plasmon is given for light polarised along a, where the crystal conducts best. With the transitions between bands, the lowest plasmon lies at 6.91 eV, where that polarisation's ε₁ rises through zero and ε₂, with the free electrons' part, is 1.9. By axis, the lowest plasmons are: 6.91 eV along a, none under 8 eV (a zero at 0.61 eV is too damped) along b and none under 8 eV (a zero at 2.59 eV is too damped) along c.", "Up to 8 eV, the mean ε₂ of the transitions between bands has a local peak of 11 at 2.9 eV. For light polarised along a, the ε₂ of the transitions between bands is already over 1 at 0.3 eV, the lowest energy that is looked at, so no onset is given. A clear window, in which it stays under 1 just above the plasmon, is looked for only where the plasmon lies under 5 eV.", "At 633 nm, by axis, ε is −15 + 12i along a, −6.5 + 14i along b and −4.8 + 12i along c. Depending on the polarisation, it reflects 75% along a, 59% along b and 55% along c, a contrast of 20 points.", "The absorption of a small sphere of it in water has no strong, clear peak between 0.5 and 5 eV, but rises to 109 μm² per μm³ by 5 eV. The sphere's plasmon needs ε₁ near −3.5 and a small ε₂.", "From 6.92 eV to 8 eV, the highest that is looked at, ε₁ is negative for one polarisation and positive for another, and that is the widest of several such stretches. But to count as hyperbolic it has to be larger in size than ε₂ in both, and no such range is 0.05 eV wide. Within that stretch it comes nearest at 7.14 eV, where ε is 0.45 + 2.2i along a, −0.33 + 3.0i along b and −0.52 + 2.6i along c."]}, "run_times": {"this_property": ["r²SCAN single point with independent-particle optics (12 atoms, 336 k-points, 168-point k-mesh for the optics, 178 bands, k·p interpolation between the k-points): 5.4 min on 4 vCPUs (AMD EPYC)."]}}